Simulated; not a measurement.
{"material": "GaN with B on 4.17% of the cation sites, as a (0001) film at -3% biaxial strain", "series": ["GaN with 2 B on cation sites, in a cell of 48 formula units, as a film: the strain changes", "GaN with n B on cation sites, in a cell of 48 formula units, as a film at -3% strain: the number n changes"], "method": "Plane-wave PAW DFT in our DFT code, with static nuclei, in a neutral periodic cell of 48 formula units, Ga46B2N48. Structures were searched with the learned potential PET-MAD, which also proposed the steps, and relaxed on r²SCAN+rVV10's forces at the k-point (¼, ¼, ¼). Values in r²SCAN, PBEsol and LDA are each relaxed again in that functional, on its own lattice, and HSE06's are single points on the r²SCAN+rVV10 structures. Energies, gaps and charges are taken on four k-points that include Γ, after a search for lower electronic states, which also tries spin in the main method, and in the others if the gap is narrow. A gap is between the last filled and the first empty level there, a defect's included. The smooth cutoff is centred at 570 eV, or 510 eV in HSE06. The film is a bulk cell with no surfaces, whose plane is held at this strain from the same composition's stress-free wurtzite phase (positive is tensile). Its height is free. The cations are in one fixed quasi-random arrangement. Coordinations are Hoppe's effective ones, with their weighted bond lengths. The dopants' and vacancies' sites aren't searched again in the reversed state, so it can differ in energy. Uniform reversal is a climbing elastic band on which the columns of atoms along c are held in step. The atoms are otherwise free. A barrier is its top over the starting state. That top wasn't tested for a second unstable direction, so a lower way may lie beside it. The polarisation is half the charge that a reversal moves along c, by Berry phases. Those phases, and the images' and the reversed state's energies, are at (¼, ¼, ¼). The steepest slope is the field along c at which the band's own path would run downhill throughout. Nothing is relaxed in a field, so it only estimates the intrinsic coercive field. Real films switch by nuclei and moving walls, at lower fields. The free path holds no atoms, and its barrier depends on the cell's size. It was searched with PET-MAD, on which its way between the saddles rests. The other methods have only the saddle that is highest in the main one.", "known_errors": ["The checks against measurements give mean differences, for r²SCAN+rVV10 unless another method is named. Our marks were set beforehand. A value's is in brackets, and changes between compositions or stresses have to be within 50% of their size, with 80% going the right way.", "The polarisation, against the remanent one of AlScN, AlBN, AlYN, AlGdN, GaScN and ZnMgO films: 7% off on 15 values (mark 10%); the changes are 37% off; 6 of 6 go the right way. This met our marks.", "The steepest slope of a uniform reversal's energy against its polarisation, in stress-free cells, against alloy films' coercive fields: 4.0 times as large on 9 values (mark 50%). This missed our marks. In clamped AlScN it's 6 times. Films switch by nuclei and moving walls.", "That slope's relative changes, against those of coercive fields: the changes are 39% off; 12 of 14 go the right way. This met our marks.", "Barriers have no measured values. Other dopants weren't checked, nor the effects of vacancies.", "VASP's r²SCAN+rVV10 differs by 1% on 6 barriers (of 228 meV per formula unit on average).", "In undoped crystals, on 24 barriers (of 409 meV per formula unit on average), the differences from the RPA are 3% for r²SCAN+rVV10, 4% for r²SCAN, 8% for PBEsol, 4% for LDA and 2% for HSE06.", "The free path is searched twice, the second time harder, and the lower sound one is kept. ", "Our DFT code warns that the Berry phases' mesh is coarse, but 2×2×4 k-points changed 7 polarisations by 0.2% at most.", "Another quasi-random arrangement of the dopants changed 12 uniform barriers by 4% on average, and 19 meV per formula unit at most."], "starting_state": {"r²SCAN+rVV10": {"a_A": 3.056, "c_A": 5.21, "c_over_a": 1.705, "mean_u": 0.3689, "least_and_most_buckling_of_a_column_A": [0.65, 0.81], "volume_per_cation_site_A3": 21.07, "by_element": {"Ga": {"coordination": 4.0, "bond_A": 1.912, "bader_charge_e": 1.68}, "B": {"coordination": 4.0, "bond_A": 1.626, "bader_charge_e": 2.23}, "N": {"coordination": 3.8, "bond_A": 1.887, "bader_charge_e": -1.7}}, "mean_stress_in_the_plane_GPa": -15.5}, "gap_eV": {"r²SCAN+rVV10": 2.54, "HSE06": 3.47}}, "uniform_reversal": {"by the layered hexagonal structure": {"motion": "Each buckled layer flattens, and buckles the other way.", "barrier_meV_per_formula_unit": {"r²SCAN+rVV10": 645.8, "r²SCAN": 615.1, "PBEsol": 610.4, "LDA": 651.2, "HSE06": 615.9}, "polarisation_uC_per_cm2": {"r²SCAN+rVV10": 149.5, "r²SCAN": 148.5, "PBEsol": 149.0, "LDA": 152.4}, "reversed_state's_energy_meV_per_formula_unit": {"r²SCAN+rVV10": 0.0, "r²SCAN": 0.0, "PBEsol": 0.0, "LDA": 0.0}, "no_field": "In r²SCAN+rVV10, r²SCAN, PBEsol and LDA the band takes another way, or is too irregular for one.", "r²SCAN+rVV10": {"anions'_mean_travel_against_the_cations_A": 1.366, "effective_charge_of_an_anion_over_that_travel_e": -2.88, "images": {"charge_switched_uC_per_cm2": [0.0, 1.8, 16.8, 44.3, 77.5, 111.6, 150.5, 185.1, 219.5, 252.2, 280.7, 296.6, 299.0], "energy_meV_per_formula_unit": [0.0, 25.9, 153.9, 356.9, 538.0, 632.5, 647.1, 635.6, 545.9, 372.6, 165.7, 31.1, 0.0], "largest_force_left_eV_per_A": 0.04}}, "top": {"r²SCAN+rVV10": {"a_A": 3.056, "c_A": 5.91, "c_over_a": 1.934, "mean_u": 0.501, "least_and_most_buckling_of_a_column_A": [-0.01, -0.01], "volume_per_cation_site_A3": 23.9, "by_element": {"Ga": {"coordination": 3.2, "bond_A": 1.851, "bader_charge_e": 1.65}, "B": {"coordination": 3.0, "bond_A": 1.468, "bader_charge_e": 2.28}, "N": {"coordination": 2.9, "bond_A": 1.804, "bader_charge_e": -1.68}}, "mean_stress_in_the_plane_GPa": -14.8}, "gap_eV": {"r²SCAN+rVV10": 2.09, "HSE06": 2.93}}}}, "lowest_free_path_found": {"search": "PET-MAD relaxed 10 paths, towards 1 reversed state. The one that was kept, by its r²SCAN+rVV10 top, began as the route by the layered hexagonal structure, taken by single columns. It has 22 high summits in PET-MAD, of which r²SCAN+rVV10 refined 1.", "barrier_meV_per_formula_unit": {"r²SCAN+rVV10": 130.6, "r²SCAN": 122.9, "PBEsol": 122.2, "LDA": 131.7, "HSE06": 119.8}, "r²SCAN+rVV10": {"barrier_eV_per_cell": 6.27, "barrier_over_the_lowest_uniform_one": 0.2, "columns_at_the_top": {"under a fifth of the way": 13, "on their way": 1, "over four fifths of the way": 10}}, "top": {"r²SCAN+rVV10": {"a_A": 3.056, "c_A": 5.341, "c_over_a": 1.748, "mean_u": 0.4829, "least_and_most_buckling_of_a_column_A": [-0.85, 0.85], "volume_per_cation_site_A3": 21.6, "by_element": {"Ga": {"coordination": 3.9, "bond_A": 1.905, "bader_charge_e": 1.68}, "B": {"coordination": 3.9, "bond_A": 1.606, "bader_charge_e": 2.25}, "N": {"coordination": 3.7, "bond_A": 1.877, "bader_charge_e": -1.7}}, "mean_stress_in_the_plane_GPa": -16.7}, "gap_eV": {"r²SCAN+rVV10": 2.56, "HSE06": 3.49}}}, "changes": {"from": "GaN with B on 4.17% of the cation sites, as a (0001) film at 0% biaxial strain", "the barrier to uniform reversal by the layered hexagonal structure, in meV per formula unit": {"r²SCAN+rVV10": 106.9, "r²SCAN": 89.0, "PBEsol": 93.3, "LDA": 105.2, "HSE06": 83.1, "methods_agree_on_the_sign": "yes"}, "the barrier on the lowest free path found, in meV per formula unit": {"r²SCAN+rVV10": 14.8, "r²SCAN": 13.4, "PBEsol": 13.8, "LDA": 15.4, "HSE06": 12.7, "methods_agree_on_the_sign": "yes"}, "the polarisation that reverses by the layered hexagonal structure, in μC/cm²": {"r²SCAN+rVV10": 13.0, "r²SCAN": 12.6, "PBEsol": 12.9, "LDA": 13.4, "methods_agree_on_the_sign": "yes"}}, "r²SCAN+rVV10_structure_at_the_top_by_the_layered_hexagonal_structure": {"cell_A": [[9.169, 0.0, 0.0], [0.0, 10.587, 0.0], [0.0, 0.0, 11.82]], "fractional_positions": {"Ga": "0.9811 0.9989 0.9742; 0.1380 0.2552 0.9455; 0.9924 0.1661 0.2629; 0.1689 0.4084 0.2280; 0.0114 0.9954 0.4482; 0.1876 0.2386 0.4584; 0.0143 0.1649 0.6866; 0.1791 0.4237 0.6561; 0.9859 0.5021 0.9967; 0.1395 0.7564 0.9708; 0.9885 0.6709 0.2360; 0.1631 0.9251 0.2189; 0.0073 0.5003 0.4216; 0.1936 0.7569 0.4145; 0.0188 0.6680 0.7101; 0.1891 0.9148 0.6521; 0.3049 0.9969 0.9100; 0.4915 0.2451 0.9290; 0.3266 0.1648 0.1755; 0.4950 0.4270 0.1831; 0.5052 0.2391 0.4973; 0.3373 0.1696 0.7203; 0.5086 0.4214 0.7571; 0.3081 0.5003 0.9478; 0.4891 0.7493 0.9398; 0.3334 0.6688 0.1700; 0.4942 0.9111 0.1940; 0.3531 0.5041 0.4488; 0.5057 0.7555 0.4909; 0.3410 0.6654 0.7183; 0.5108 0.9175 0.7441; 0.6592 0.0007 0.9661; 0.8217 0.2431 0.0274; 0.6465 0.1623 0.2330; 0.8124 0.4280 0.2249; 0.6666 0.9982 0.5142; 0.8303 0.2578 0.4557; 0.6921 0.1666 0.7384; 0.8619 0.4118 0.7381; 0.6636 0.4977 0.9640; 0.8112 0.7522 0.0321; 0.8060 0.9097 0.2697; 0.6724 0.5018 0.5072; 0.8362 0.7412 0.4653; 0.6951 0.6700 0.7739; 0.8607 0.9104 0.7138", "B": "0.3497 0.9975 0.4757; 0.6502 0.6689 0.2084", "N": "0.9912 0.9884 0.2706; 0.1761 0.2394 0.2519; 0.0011 0.1728 0.4367; 0.1809 0.4182 0.4642; 0.0110 0.9980 0.6529; 0.1827 0.2487 0.6529; 0.9984 0.1629 0.0138; 0.1311 0.4239 0.9209; 0.9987 0.4936 0.2483; 0.1729 0.7536 0.2324; 0.0086 0.6781 0.4145; 0.2077 0.9290 0.4640; 0.0023 0.5039 0.6709; 0.1845 0.7413 0.6538; 0.9894 0.6687 0.0325; 0.1285 0.9114 0.9079; 0.3242 0.9934 0.1527; 0.4962 0.2556 0.1808; 0.3518 0.1340 0.4665; 0.5035 0.4103 0.5001; 0.3321 0.9973 0.7343; 0.5132 0.2466 0.7466; 0.3094 0.1711 0.9303; 0.4869 0.4202 0.9411; 0.3152 0.4953 0.1617; 0.5200 0.7405 0.1772; 0.3678 0.6682 0.4109; 0.4799 0.9262 0.5082; 0.3312 0.4966 0.7359; 0.5102 0.7433 0.7545; 0.3144 0.6735 0.9784; 0.4894 0.9235 0.9309; 0.6321 0.9989 0.2737; 0.8188 0.2484 0.2209; 0.6842 0.1716 0.5237; 0.8238 0.4270 0.4326; 0.6859 0.9935 0.7077; 0.8695 0.2432 0.7631; 0.6693 0.1696 0.9487; 0.8182 0.4180 0.0314; 0.6482 0.5321 0.2153; 0.7921 0.7373 0.2216; 0.6755 0.6727 0.5328; 0.8269 0.9129 0.4527; 0.6907 0.4954 0.7568; 0.8714 0.7552 0.7767; 0.6680 0.6700 0.9504; 0.8158 0.9257 0.0318"}}, "run_times": ["one route's r²SCAN+rVV10 relaxations and elastic bands in our DFT code, with starts and steps from PET-MAD (96 atoms): 2,341 s on 8 vCPUs (Intel Xeon).", "a search for paths with PET-MAD, and its r²SCAN+rVV10 saddles in our DFT code, 2 runs (96 atoms): 1,992 to 8,244 s each on 16 vCPUs (AMD EPYC 9755, Intel Xeon).", "r²SCAN+rVV10 single points in our DFT code, with a search for lower electronic states and Bader charges (96 atoms): 966 s on 8 vCPUs (Intel Xeon).", "the phases, bands and saddle relaxed again in r²SCAN, in our DFT code, with steps from PET-MAD (96 atoms): 948 s on 8 vCPUs (Intel Xeon).", "r²SCAN single points in our DFT code, with a search for lower electronic states (96 atoms): 110 s on 8 vCPUs (AMD EPYC 9755).", "the phases, bands and saddle relaxed again in PBEsol, in our DFT code, with steps from PET-MAD (96 atoms): 1,495 s on 8 vCPUs (AMD EPYC).", "PBEsol single points in our DFT code, with a search for lower electronic states (96 atoms): 207 s on 8 vCPUs (Intel Xeon).", "the phases, bands and saddle relaxed again in LDA, in our DFT code, with steps from PET-MAD (96 atoms): 820 s on 8 vCPUs (AMD EPYC).", "LDA single points in our DFT code, with a search for lower electronic states (96 atoms): 121 s on 8 vCPUs (Intel Xeon).", "HSE06 single points in our DFT code, with a search for lower electronic states (96 atoms): 29 s on one H100.", "r²SCAN+rVV10 single points in our DFT code, with a search for lower electronic states and Berry phases (96 atoms): 205 s on 16 vCPUs (AMD EPYC 9755).", "r²SCAN single points in our DFT code, with a search for lower electronic states and Berry phases (96 atoms): 482 s on 8 vCPUs (Intel Xeon).", "PBEsol single points in our DFT code, with a search for lower electronic states and Berry phases (96 atoms): 235 s on 8 vCPUs (AMD EPYC).", "LDA single points in our DFT code, with a search for lower electronic states and Berry phases (96 atoms): 287 s on 8 vCPUs (Intel Xeon)."]}